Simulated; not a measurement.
{"material": "amorphous In₄₁Sn₃₆Al₂₃ oxide", "nominal_atomic_percent": {"Al": 8.58, "In": 15.3, "O": 62.69, "Sn": 13.43}, "how_its_cells_were_made": "The learned potential PET-MAD-S 1.6 cooled 6 melts of about 100 atoms (starting temperature 3600 to 3800 K) at 79 to 84 K/ps, with its pressure corrected to DFT's, to 45% of their starting temperature, and then to 300 K in a few ps. VASP, in r²SCAN+rVV10 without spin, then relaxed each glass's atoms and volume at 0 K. Springs kept the hot anions from pairing. So fast a quench leaves more disorder than a real glass has, and the composition may really crystallise or unmix.", "cell": "Number 2 of 6. One cell's values scatter about the glass's.", "atoms_in_the_cell": {"Al": 8, "In": 16, "O": 64, "Sn": 14}, "structure": {"method": "A learned potential's quench, last relaxed in r²SCAN+rVV10 by our DFT code.", "cubic_cell_side_angstrom": 10.852, "positions_angstrom": {"Al": [[1.84, 7.39, 10.1], [8.78, 10.61, 1.28], [10.17, 8.36, 10.78], [10.41, 8.61, 5.07], [6.35, 0.04, 2.79], [3.45, 9.49, 1.81], [7.99, 8.95, 9.21], [2.62, 0.33, 6.83]], "In": [[9.94, 5.31, 1.52], [7.08, 3.93, 0.76], [10.64, 5.12, 4.96], [4.48, 1.72, 0.46], [1.17, 2.98, 7.04], [6.68, 6.51, 6.62], [7.19, 1.0, 9.28], [4.67, 5.96, 9.42], [10.26, 2.65, 10.24], [4.19, 5.85, 2.03], [4.64, 8.3, 4.39], [7.64, 10.21, 5.77], [3.14, 7.85, 7.39], [1.86, 3.61, 2.74], [0.87, 7.99, 2.3], [4.41, 1.38, 4.3]], "O": [[5.12, 7.21, 7.79], [8.07, 5.73, 4.74], [4.94, 3.29, 4.97], [8.02, 0.85, 2.49], [10.14, 3.66, 6.42], [4.28, 4.65, 7.42], [5.04, 0.77, 9.13], [2.98, 5.2, 3.57], [9.01, 2.03, 8.63], [0.94, 9.05, 4.15], [8.99, 4.35, 10.62], [10.49, 7.0, 5.8], [3.04, 10.67, 5.18], [10.38, 0.63, 3.85], [2.67, 5.76, 10.19], [5.9, 4.57, 2.34], [1.37, 7.48, 8.33], [4.18, 3.37, 9.75], [3.28, 7.19, 5.47], [10.02, 9.3, 1.41], [8.85, 8.93, 4.36], [10.2, 1.16, 1.0], [5.15, 6.77, 0.47], [8.11, 7.44, 7.92], [1.92, 10.4, 2.1], [3.48, 8.02, 9.62], [10.38, 9.35, 6.66], [10.81, 6.3, 3.14], [10.2, 5.8, 8.65], [0.29, 6.91, 0.37], [9.9, 8.98, 9.11], [5.51, 5.76, 5.03], [7.63, 4.71, 7.39], [2.95, 7.8, 2.03], [6.24, 0.24, 4.59], [8.53, 3.79, 2.31], [10.83, 3.49, 3.65], [2.44, 1.9, 3.73], [6.55, 2.12, 7.44], [7.86, 10.21, 7.9], [3.42, 3.88, 1.32], [8.42, 7.59, 10.47], [8.2, 6.72, 1.95], [7.9, 2.88, 4.76], [0.92, 0.84, 6.73], [6.53, 2.14, 0.02], [1.01, 3.39, 9.05], [6.28, 8.85, 9.87], [8.98, 0.96, 6.22], [5.84, 7.39, 2.89], [6.55, 8.32, 5.39], [0.64, 3.88, 0.91], [7.19, 9.53, 1.87], [5.26, 1.4, 2.37], [1.77, 4.57, 5.88], [8.28, 10.47, 10.43], [4.05, 10.33, 0.42], [3.23, 1.97, 7.02], [1.21, 9.06, 10.7], [4.63, 9.85, 3.05], [2.34, 1.69, 0.19], [6.57, 5.16, 9.91], [0.3, 0.68, 9.36], [3.36, 9.91, 7.76]], "Sn": [[10.05, 0.15, 7.79], [3.67, 5.02, 5.47], [7.68, 7.43, 3.75], [10.33, 7.52, 7.72], [8.33, 5.62, 9.12], [1.4, 0.2, 3.98], [1.03, 0.16, 0.32], [4.77, 2.77, 7.95], [4.52, 9.7, 9.46], [9.3, 2.2, 3.29], [2.29, 3.81, 10.49], [8.35, 2.86, 6.78], [6.62, 4.28, 4.14], [6.77, 7.82, 0.88]]}}, "density": {"method": "The volume that VASP's r²SCAN+rVV10 gave after the learned potential's quench.", "known_error": "It was 4% from the measured density (root mean square) in 45 oxide glasses and dense films.", "g_per_cm3": 6.16}, "thermal_conductivity": {"method": "Calculated by the harmonic theory of Allen and Feldman, in r²SCAN+rVV10 without spin, by our plane-wave PAW DFT code. That relaxed the cell's atoms again at its volume, to 0.003 eV/Å, and found its force constants by perturbation theory, at 500 eV and Γ. They were interpolated to 4×4×4 wavevectors, with the long-ranged forces of the Born charges. A mode's diffusivity sums its couplings to the others by the heat flux, and we gave that sum's delta function a Gaussian's standard deviation of 1.1 meV, which is four spacings of the lower half of the modes. The modes have Bose–Einstein statistics, and the structure is frozen at every temperature. Anharmonicity, the long free paths of sound waves, any electrons' heat and a film's interfaces are left out.", "known_error": "It usually reads low, and it failed its check on films. For about 55 bulk oxide glasses at room temperature, it gave a median 0.8 of the measured value, and 0.65 to 1.1 for eight in ten. About a quarter of those were measured as diffusivities, which we multiplied by our own heat capacities. For 19 oxide and nitride films the median was 0.8 too, but that range was 0.5 to 1.6, and it predicted the changes between one laboratory's films no better than assuming none. In–Zn and In–Ga–Zn oxides read 0.45 to 0.75, and no oxide of Hf or Zr could be checked. Other temperatures are nearly unchecked, and the cold values can be much lower still, as Si₃N₄'s was at 100 K.", "at_300_k_w_per_m_k": 0.81, "along_x_y_and_z_at_300_k_w_per_m_k": [0.85, 0.762, 0.818], "by_temperature_w_per_m_k": {"100 K": 0.443, "150 K": 0.587, "200 K": 0.688, "250 K": 0.76, "300 K": 0.81, "400 K": 0.873, "500 K": 0.908, "600 K": 0.929}}, "dielectric_response": {"method": "Perturbation theory in r²SCAN+rVV10 by our DFT code, on a shifted 2×2×2 mesh, with the ions' part from the harmonic modes at Γ. One soft mode can dominate that part in a cell.", "known_error": "These weren't themselves checked against measurements. In 356 oxide cells both constants were a median 2% above those of a method in VASP, whose static constant erred by about 25% against measured oxides. That one was 1.6 to 1.8 times too high for five of nine films with much La or Zr, and only 0.4 to 0.6 of the four highest measured constants, those of Nb₂O₅, SrTa₂O₆, LaLuO₃ and a bismuth borate.", "electronic_dielectric_constant": 4.08, "static_dielectric_constant": 16.2, "mean_born_charges_e": {"Al": 2.88, "In": 3.31, "O": -2.06, "Sn": 4.0}}, "run_times": ["r²SCAN+rVV10 relaxation, perturbation theory with a field and Allen–Feldman sums in our DFT code (102 atoms): 543 s on 16 vCPUs (AMD EPYC)."]}